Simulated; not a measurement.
{"formula": "MgTiO3", "space_group": "R-3", "property": "how the gap and the moments change with volume and pressure", "method": {"name": "a calculation under pressure, starting from the crystal as relaxed in AM05", "program": "VASP 6.6.1", "run_in": "AM05", "as_run": ["VASP calculated the response to pressure, in AM05."], "in_general": "The crystal is held at 2% less and more volume, or 1% if its gap is narrow, with its shape and atoms relaxed, in the ground state's own method and magnetic order. The gap is that method's own, and not a hybrid's. No slope counts where the two sides differ widely, as when another band edge or spin state takes over. Our DFT code or VASP gives each cell's forces, stress, moments and levels. Our DFT code relaxes the atoms, and our own scripts do so for VASP, whose stress they correct for its cutoff. They also choose the cells and take differences."}, "values": {"gap's_slope_with_the_logarithm_of_the_volume_in_eV": -1.59, "gap's_slope_with_pressure_in_meV_per_GPa": 9.6, "least_direct_gap's_slope_with_the_logarithm_of_the_volume_in_eV": -1.69, "growth_of_the_moments_for_1%_more_volume_in_%": null, "bulk_modulus_under_hydrostatic_pressure_in_GPa": 166}, "structure": {"cell": {"a": 5.055, "c": 13.897}, "sites": [["Mg", "6c", 0, 0, 0.1451], ["Ti", "6c", 0, 0, 0.3559], ["O", "18f", 0.0172, 0.3728, 0.9202]], "relaxed_in": "AM05", "starting_structure": "a measured one from the Crystallography Open Database"}, "notes_on_the_results": {"notes": ["VASP calculated the response to pressure, in AM05.", "Under pressure: with 2% less and more volume (steps of 0.02 in ln V), and the shape and atoms relaxed, the pressure changes by +3.46 and −3.16 GPa, which is a bulk modulus of 166 GPa. Each 1% of volume changes a by 0.28% and c by 0.45%.", "The AM05 gap changes by +33 meV when squeezed and by −31 meV when stretched, so dE/d ln V is −1.59 eV and dE/dP is 9.6 meV per GPa.", "The least direct gap changes by +35 meV when squeezed and by −33 meV when stretched, so its dE/d ln V is −1.69 eV and its dE/dP is 10.2 meV per GPa."]}, "run_times": {"this_calculation": ["The learned potential PET-OMat, finite-difference Hessian to precondition DFT's relaxation, 5 runs (10 atoms): 8 to 9 s each on 4 vCPUs (AMD EPYC), summing to 44 s.", "VASP, AM05 relaxation in a fixed cell, 5 runs (10 atoms, 432 k-points): from 85 s (2 steps) to 3.4 min (3 steps) on 16 vCPUs (AMD EPYC), summing to 11 min.", "VASP, AM05 single point with band energies, 3 runs (10 atoms, 98 k-points): from 36 s (bands at 45 k-points) to 41 s (bands at 41 k-points) on 16 vCPUs, summing to 1.9 min.", "Together these used 3.6 vCPU-hours."]}}